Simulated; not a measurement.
{"formula": "SrCO3", "space_group": "Pnma", "property": "the elastic constants, and the bulk, shear and Young's moduli", "method": {"name": "small strains, starting from the crystal as relaxed in r²SCAN", "program": "our DFT code", "run_in": "r²SCAN", "as_run": ["Our DFT code strained the relaxed crystal, in r²SCAN."], "by_quantity": ["bulk modulus: r²SCAN, Hill's mean"], "in_general": "The cell is strained slightly along each independent direction, its atoms are relaxed, and the elastic constants are read from the stresses, in the ground state's own method and magnetic order. The moduli are Hill's means for a dense polycrystal at 0 K. They say how a perfect crystal gives at first, and nothing of when it yields or breaks. Our DFT code, VASP or ABINIT gives the forces and stresses, and our own scripts fit the constants to them. Outside our DFT code they also relax the atoms, and they correct VASP's stress for its cutoff."}, "notes": ["Our DFT code strained the relaxed crystal, in r²SCAN."], "structure": {"cell": {"a": 5.992, "b": 5.115, "c": 8.43}, "sites": [["Sr", "4c", 0.2434, 0.25, 0.0837], ["C", "4c", 0.0868, 0.25, 0.7415], ["O", "4c", 0.0962, 0.25, 0.5892], ["O", "8d", 0.0874, 0.0321, 0.8183]], "relaxed_in": "r²SCAN", "starting_structure": "a measured one from the Crystallography Open Database"}, "values": {"bulk_modulus_in_GPa": 65, "shear_modulus_in_GPa": 33, "Young's_modulus_in_GPa": 85}, "notes_on_the_results": {"notes": ["Elastic constants in GPa (atoms relaxed under strains of about 1%, x along a and y in the plane of a and b): C₁₁ = 77.2, C₁₂ = 34.6, C₁₃ = 45.2, C₂₂ = 156, C₂₃ = 56.7, C₃₃ = 109, C₄₄ = 38.9, C₅₅ = 35.9, C₆₆ = 28.1.", "A polycrystal, by Hill's mean: bulk modulus 65.2 GPa, shear modulus 33.1 GPa, Young's modulus 84.9 GPa, Poisson's ratio 0.28."]}, "run_times": {"this_calculation": ["Our DFT code, r²SCAN relaxation in a fixed cell for the elastic constants, 7 runs (20 atoms, 72 k-points): from 18 s (7 steps) to 36 s (8 steps) on 16 vCPUs, summing to 2.6 min."]}}